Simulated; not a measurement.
{"formula": "Al2Se2ICl", "space_group": "Cm", "property": "band gap", "method": {"name": "HSE06, without phonons or spin–orbit coupling, but for the values that name the coupling", "program": "dft", "known_error": "In our tests on 150 semiconductors to which it gave 1 to 4 eV, HSE06 missed the measured gap by 0.3 eV on average, and was up to about 1 eV too narrow in ionic ones."}, "notes": ["The change that spin–orbit coupling makes to the gap is from HSE06 made self-consistent with it.", "In our tests on 16 gaps under 4 eV, HSE06 with the coupling was 0.2 eV narrower than measured on average, and it can be 1 eV narrower in an ionic crystal.", "Coordinates of k are in the reciprocal axes of the conventional cell."], "values": {"band_gap_eV": 2.82, "gap_type": "direct", "valence_top_at": "Γ", "conduction_bottom_at": "Γ", "least_direct_gap_eV": 2.82, "band_gap_with_spin_orbit_eV": 2.71, "least_direct_gap_with_spin_orbit_eV": 2.71}, "structure": {"cell": {"a": 14.69, "b": 3.853, "c": 7.045, "beta": 116.89}, "sites": [["Al", "2a", 0, 0, 0], ["Al", "2a", 0.3549, 0, 0.0969], ["Se", "2a", 0.5404, 0, 0.2363], ["Se", "2a", 0.8127, 0, 0.8603], ["I", "2a", 0.2943, 0, 0.3716], ["Cl", "2a", 0.0582, 0, 0.7768]], "relaxed_in": "r²SCAN+rVV10", "starting_structure": "a calculated one from the Open Quantum Materials Database"}, "ground_state": {"method": "r²SCAN+rVV10", "program": "dft", "energy_above_hull_meV_per_atom": 26, "band_gap_eV": 2.38, "band_gap_with_spin_orbit_eV": 2.28, "magnetic_order": "none"}, "notes_on_the_results": {"notes": ["The conduction bands are as low at a point near k = (0.43, 0, 0.02), to within 0.01 eV."]}, "run_times": {"this_property": ["HSE06 single point with band energies, 2 runs (6 atoms): 11 s (36 k-points, bands at 1 k-point) and 12 s (48 k-points, bands at 3 k-points) on 16 vCPUs.", "HSE06+SOC single point with band energies (6 atoms, 36 k-points, bands at 1 k-point): 66 s on 16 vCPUs (Intel Xeon).", "Together these used 24 vCPU-minutes."]}}